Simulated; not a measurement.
{"formula": "KSmTe2", "space_group": "R-3m", "property": "Bader charges", "method": {"name": "r²SCAN+rVV10, with Bader's analysis of the density", "program": "our DFT code", "known_error": "In our tests on ten compounds of lanthanides with 4f in the core, our DFT code's charge on the lanthanide was 0.03 to 0.08 e higher than VASP's, and no other element's differed by more."}, "notes": ["A Bader charge is not an oxidation state: in a salt it's usually smaller, and in an alloy it also counts how the atoms share the space.", "Our own script averages the atoms' charges, and gives any maximum of the density on a bond between two like atoms of a non-metal or metalloid to those atoms.", "The values leave out spin–orbit coupling.", "The remaining notes are on the crystal's structure and ground state.", "Sm is calculated as trivalent, with its 4f electrons held in the core, so their moment and levels are left out. Its PAW file is pslibrary's, regenerated with an added f projector that was set by agreement with VASP.", "Sm's empty 4f level may really lie below the conduction band, and narrow the gap.", "The gap in r²SCAN+rVV10 is typically 20 to 30% too narrow, by our tests.", "With spin–orbit coupling a gap in r²SCAN+rVV10 is usually too narrow, so it needn't be nearer the real one than the gap without.", "The ground state's values with spin–orbit coupling are our DFT code's without it, plus the changes that VASP finds in r²SCAN, since our DFT code can't add it with our PAW files that hold 4f electrons in the core."], "caution": "The crystal's structure or ground state is in some doubt; see the notes after the results.", "structure": {"cell": {"a": 4.53, "c": 24.323}, "sites": [["K", "3a", 0, 0, 0], ["Sm", "3b", 0, 0, 0.5], ["Te", "6c", 0, 0, 0.2386]], "relaxed_in": "r²SCAN+rVV10", "starting_structure": "a calculated one from the Materials Project"}, "values": {"mean_charges_e": {"K": 0.79, "Sm": 1.78, "Te": -1.29}, "mean_basin_volumes_Å3": {"K": 22.2, "Sm": 20.2, "Te": 50.8}}, "ground_state": {"method": "r²SCAN+rVV10", "program": "our DFT code", "energy_above_hull_meV_per_atom": 0, "magnetic_order_without_4f_moments": "none"}, "notes_on_the_results": {"notes": ["The remaining notes are on the crystal's structure and ground state.", "The ground state's band edges weren't searched for again with spin–orbit coupling, so its gap with that may be too wide."]}, "run_times": {"this_property": ["Our DFT code, r²SCAN+rVV10 single point with Bader charges (4 atoms, 256 k-points): 11 s on 4 vCPUs (AMD EPYC)."]}}